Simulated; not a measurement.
{"formula": "Li2PbRuCl8", "space_group": "P-1", "property": "magnetic ground state among collinear orders", "method": {"name": "r²SCAN+rVV10", "program": "dft", "known_error": "On insulators without a U in our tests, it told rightly whether a magnet has a net moment or is an antiferromagnet in 124 of 135, missed measured ordered moments by 0.4 μB on average, and gave an order to 9 of 22 that really have none. Its competing phases and elements may have used any of our builds. Put on one zero, their energies agreed within 0.13 meV per atom in nine of ten, but about one magnetic run in fifty ended in another state."}, "notes": ["The moments are spins alone, and a site's is that within a sphere whose radius is about 0.4 of its atom's shortest bond. That holds only a third to three quarters of a 4d or 5d ion's spin.", "A label such as Cl2 counts that element's sites, in the structure's order.", "The values with spin–orbit coupling rest on a further run, with no atom moved and the spins started along c. All the others leave it out.", "Without a U, the gap in r²SCAN+rVV10 of a compound with moments on an open d shell can be several times too narrow.", "The magnetic orders were compared without spin–orbit coupling, which is strong on Ru, and can change which is lowest."], "caution": "Some of these results are doubtful; see the notes after them.", "structure": {"cell": {"a": 6.116, "b": 6.322, "c": 8.067, "alpha": 67.8, "beta": 89.27, "gamma": 79.83}, "sites": [["Li", "2i", 0.4675, 0.3212, 0.1938], ["Pb", "1a", 0, 0, 0], ["Ru", "1b", 0, 0, 0.5], ["Cl", "2i", 0.076, 0.2715, 0.2177], ["Cl", "2i", 0.1423, 0.2128, 0.6407], ["Cl", "2i", 0.3462, 0.7751, 0.5193], ["Cl", "2i", 0.4339, 0.7256, 0.0734]], "relaxed_in": "r²SCAN+rVV10", "starting_structure": "a calculated one from the Alexandria database"}, "values": {"magnetic_order": "antiferromagnetic", "kind_of_order_is_decided_in_this_method": true, "net_moment_μB_per_formula_unit": 0.0, "site_moments_μB": {"Ru": [1.26, -1.26], "Cl2": [0.06, -0.06], "Cl3": [0.08, -0.08]}, "with_spin_orbit": {"sizes_of_spin_moments_μB": {"Ru": 1.26}}, "without_it_on_the_same_k_points": {"sizes_of_spin_moments_μB": {"Ru": 1.26}}, "list_of_orders": [{"order": "spins opposed in all of the Ru–Ru pairs at 6.12 Å, all at 6.32 Å and none at 8.07 Å", "energy_meV_per_magnetic_atom": -5.0}, {"order": "the ground state's order (spins opposed in all of the Ru–Ru pairs at 6.12 Å, none at 6.32 Å and none at 8.07 Å)", "energy_meV_per_magnetic_atom": -4.9}, {"order": "spins opposed in all of the Ru–Ru pairs at 6.12 Å, none at 6.32 Å and all at 8.07 Å", "energy_meV_per_magnetic_atom": -3.4}, {"order": "spins opposed in all of the Ru–Ru pairs at 6.12 Å, all at 6.32 Å and all at 8.07 Å", "energy_meV_per_magnetic_atom": -3.4}, {"order": "parallel spins", "energy_meV_per_magnetic_atom": 0}]}, "ground_state": {"method": "r²SCAN+rVV10", "program": "dft", "energy_above_hull_meV_per_atom": 59}, "notes_on_the_results": {"notes": ["By their coarse meshes of k-points, the list's energies can be several meV off.", "Spins are opposed in all of the Ru–Ru pairs at 6.12 Å and in none at 6.32 Å. The spins form alternating (100) layers, 6.0 Å apart. With its spins parallel, the net moment is 2.00 μB per formula unit, which counts the spin outside the spheres too.", "This is the lowest state found from 13 collinear starts. The list's distances and energies, per Ru, are from rougher runs with fewer k-points, on the structure relaxed from parallel spins. With the full k-points, and relaxed only where that promised a gain, this state lies 5.0 meV per Ru below parallel spins. Relaxing this order promised next to no gain, so its structure is the one to which the parallel start relaxed. The list leaves out further states, from −1.1 up."]}}